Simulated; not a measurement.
{"formula": "Y2Mo3O12", "space_group": "Pba2", "property": "point defect", "of": {"defect": "interstitial Y"}, "method": {"name": "DD-RSH-CAM supercell at one k-point, with the atoms held where r²SCAN left them after a search in PBEsol, and corrected for its size", "program": "VASP 6.6.1, with our DFT code for the band gap and the permittivities, and pydefect 0.10.1 for the correction"}, "notes": ["Charges from +3 to +1 were calculated, in a supercell of 68 atoms whose images lie 10.3 Å apart. There, at one mean-value k-point, away from Γ, VASP relaxed six defect structures with PBEsol, and then, with r²SCAN, the best at each charge that the defect held. A relaxation stops, often at its first step in the second functional, once it is predicted to gain under 4 meV more in the first or 8 meV in the second, and that gain is counted. One that runs out of steps may have up to 50 meV left. The size correction (after Kumagai and Oba) uses a static permittivity of 8.2 to 8.4 by axis.", "Each charge's spin was chosen at a k-point that splits degenerate levels, and in PBEsol unless another came close there, so a higher one may be the true one. Only its likeliest places were calculated, so a lower one may have been missed. Only the nearest neighbours are listed, so longer bonds may be left out.", "The remaining notes are on the crystal's structure and ground state.", "A real form can lie above another if it is made at high pressure or temperature. DFT can also misrank two forms, as r²SCAN puts rutile above anatase, and hcp Co above bcc.", "In a wide-gap oxide of Ti, V, Nb, Ta, Mo or W, the gap in r²SCAN is typically 0 to 15% below the measured edge of absorption, by our tests."], "caution": "Some of these results are doubtful; see the notes after them.", "structure": {"cell": {"a": 10.319, "b": 10.353, "c": 10.601}, "sites": [["Y", "4c", 0.0067, 0.1876, 0], ["Y", "4c", 0.1878, 0.5038, 0.4744], ["Mo", "4c", 0.0026, 0.7937, 0.38], ["Mo", "4c", 0.205, 0.5119, 0.0936], ["Mo", "4c", 0.2422, 0.7563, 0.7368], ["O", "4c", 0.0065, 0.3726, 0.4284], ["O", "4c", 0.0224, 0.1951, 0.2166], ["O", "4c", 0.1188, 0.1168, 0.4566], ["O", "4c", 0.1141, 0.3854, 0.0278], ["O", "4c", 0.122, 0.8291, 0.8306], ["O", "4c", 0.1279, 0.9945, 0.0476], ["O", "4c", 0.1446, 0.1807, 0.837], ["O", "4c", 0.1546, 0.665, 0.0419], ["O", "4c", 0.1589, 0.8475, 0.4185], ["O", "4c", 0.1695, 0.6421, 0.6363], ["O", "4c", 0.1823, 0.3746, 0.6427], ["O", "4c", 0.1921, 0.5105, 0.2583]], "relaxed_in": "r²SCAN", "starting_structure": "a measured one from the Crystallography Open Database"}, "values": {"host_band_gap_eV": 7.02, "stable_charges": null, "transition_levels": [{"charges": "+3/+2", "above_valence_band_eV": 3.93, "below_conduction_band_eV": 3.09}, {"charges": "+2/+1", "above_valence_band_eV": null, "below_conduction_band_eV": null}, {"charges": "+1/0", "above_valence_band_eV": null, "below_conduction_band_eV": null}]}, "ground_state": {"method": "r²SCAN", "program": "our DFT code", "energy_above_hull_meV_per_atom": 7, "magnetic_order": "none"}, "notes_on_the_results": {"notes": ["VASP then ran DD-RSH-CAM on two of the defect's structures and on the perfect cell, with the atoms held. Those are the states that were stable in r²SCAN or might become so, and the hybrid hasn't tested any other charge. The valence-band top is the perfect cell's highest level, moved by r²SCAN's step from its k-point to the true top, and the gap of 7.0 eV is DD-RSH-CAM's by our DFT code. DD-RSH-CAM's share of exact exchange falls from 100% at short range to 31% at long range, which is the inverse of the crystal's electronic permittivity, and is half way between at 0.4 Å. Where a band edge is made of d levels whose shell isn't full, DD-RSH-CAM's gap can be far too wide: by 1 to 3 eV in the monoxides from MnO to NiO (Liu et al., 2020, J. Phys.: Condens. Matter 32, 015502). In our tests it is 0.7 eV too wide in TiO₂, whose shell is empty, and in LiCoO₂, whose cobalt has no moment, it is 6.5 eV where HSE06 gives 4.2.", "As the Fermi level rises through the gap, the defect's charge seems to go from +3 to +2, then +1, then 0. (+3/+2) lies 3.93 eV above the valence-band top and 3.09 eV below the conduction-band bottom. (+2/+1) isn't settled: at a charge of +1, a further electron may well be held like the one before it, but this method can't show by how much. (+1/0) isn't settled: at a charge of +1, a further electron may well be held like the one before it, but this method can't show by how much. It isn't known whether the defect can turn negative.", "Counting from the valence-band top, the study from r²SCAN's energies, in HSE06's gap of 5.0 eV, has (+3/+2) at 2.34 eV; (+2/+1) not settled; (+1/0) not settled. That puts (+3/+2) 2.69 eV below HSE06's conduction-band bottom. That study's energy at a charge of +2 isn't plain r²SCAN's, whose self-interaction tends to spread a carrier. The trapped electron's energy is taken from its orbital, as calculated in the same structure without that carrier. Not all of that study's levels are settled.", "At a charge of +3, it has 6 O at 2.29 to 2.49 Å. At a charge of +2, with one unpaired electron and 85% of the atoms' spin on one Mo, it has 7 O at 2.24 to 2.69 Å, and one O atom has moved 1.2 Å towards it.", "At a charge of +2, DD-RSH-CAM leaves a force of 1.2 eV/Å, net of any in the perfect cell, on an atom, so that state might gain up to some tenths of an eV by relaxing. With self-interaction taken out, the study in r²SCAN traps an electron 2.69 eV from the conduction-band bottom, at a charge of +2. Methods can differ by half an eV or more on such a carrier, even on one structure.", "The remaining notes are on the crystal's structure and ground state.", "The crystal lies 7 meV per atom above another structure of this formula, one built by analogy with a form of Sm₂Mo₃O₁₂, in space group C2/c."], "on_the_method": {"known_error": "This sort of defect wasn't checked systematically, but donors' levels deeper than 0.1 eV were 0.4 eV from measured ones on average, and anion vacancies' 0.2 eV."}}, "run_times": {"this_property": ["Our DFT code, r²SCAN DFPT permittivity and Born charges with their ground state (68 atoms, 3×3×3 k-mesh, further k-points of its own for the field's response): 4.9 min on 16 vCPUs (Intel Xeon).", "Our DFT code, RPA@r²SCAN dielectric matrix at one q-point with its ground state (68 atoms, 1 k-point, 4,724 empty bands, 100 eV screening cutoff): 15 min on 16 vCPUs (Intel Xeon).", "Our DFT code, DD-RSH-CAM single point (68 atoms, 4 k-points): 5.1 min on 32 vCPUs (AMD EPYC).", "Our DFT code, DD-RSH-CAM's screened stand-in single point with band energies (68 atoms, 4 k-points, bands at 2 k-points): 4.9 min on 32 vCPUs (AMD EPYC).", "Our DFT code, r²SCAN single point (68 atoms, 3×3×3 k-mesh): 26 s on 16 vCPUs (AMD EPYC).", "Our DFT code, HSE06 single point with band energies (68 atoms, 4 k-points, bands at 2 k-points): 5.6 min on 32 vCPUs (AMD EPYC).", "Our DFT code, r²SCAN single point with band energies (68 atoms, 3×3×3 k-mesh, bands at 4 k-points): 28 s on 16 vCPUs (AMD EPYC).", "Our DFT code, r²SCAN DFPT Γ-point phonons, permittivity and Born charges with their ground state (68 atoms, 3×3×3 k-mesh, further k-points of its own for the field's response): 20 min on 16 vCPUs (AMD EPYC).", "pydefect, finite-size charge corrections, 15 runs: 2 to 5 s each on 4 vCPUs, summing to 39 s.", "Its runs, timed or not, include those on the perfect crystal, and the semilocal search for the defect's structures."]}}